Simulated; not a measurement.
{"formula": "YCrBr6", "space_group": "C2", "property": "electric field gradients and quadrupole couplings", "method": {"name": "r²SCAN+U+rVV10 (U = 1 eV on Cr)", "program": "dft", "known_error": "In our tests on 74 crystals, none a known magnet or with a U, 83 quadrupole couplings lay typically 10% from the measured ones, but small ones can be far off, and in four salts with nearly degenerate d orbitals Fe's Mössbauer splittings were mostly 1.6 to 3 times too large."}, "notes": ["The gradients are for atoms at rest. Vzz is the tensor's principal value of largest size. A coupling is the size of eQVzz/h, for the isotope's tabulated quadrupole moment Q (Stone, IAEA, INDC(NDS)-0833, 2021). A site's number counts its element's sites in the structure's order.", "The gradients are those of the magnetic state, whose order, uneven filling of the orbitals or slight distortion can give a site a gradient or an asymmetry that the structure's symmetry forbids. Where it makes a site's atoms differ, the largest is given. An NQR line leaves out the hyperfine field of that order, which would split it.", "The remaining notes are on the crystal's structure and ground state.", "In our tests on five chlorides and bromides, the gap in r²SCAN with a U was up to 1.5 eV too narrow.", "r²SCAN+U+rVV10 can choose the wrong magnetic order, or give one to a crystal that really has none."], "caution": "The crystal's structure or ground state is in some doubt; see the notes after the results.", "values": {"sites": {"Y": {"Vzz_1e21_V_per_m2": 2.38, "asymmetry": 0.33}, "Cr": {"Vzz_1e21_V_per_m2": -0.54, "asymmetry": 0.46, "isotope": "53Cr", "quadrupole_coupling_size_MHz": 1.94, "highest_NQR_line_MHz": 1.0}, "Br1": {"Vzz_1e21_V_per_m2": 22.7, "asymmetry": 0.71, "Vzz_axis": "towards a neighbouring Cr", "isotope": "79Br", "quadrupole_coupling_size_MHz": 169, "highest_NQR_line_MHz": 91.4}, "Br2": {"Vzz_1e21_V_per_m2": 22.5, "asymmetry": 0.72, "Vzz_axis": "towards a neighbouring Cr", "isotope": "79Br", "quadrupole_coupling_size_MHz": 168, "highest_NQR_line_MHz": 90.9}, "Br3": {"Vzz_1e21_V_per_m2": 22.3, "asymmetry": 0.73, "Vzz_axis": "towards a neighbouring Cr", "isotope": "79Br", "quadrupole_coupling_size_MHz": 167, "highest_NQR_line_MHz": 90.3}}}, "structure": {"cell": {"a": 6.716, "b": 11.621, "c": 6.613, "beta": 109.57}, "sites": [["Y", "2a", 0, 0, 0], ["Cr", "2a", 0, 0.3326, 0], ["Br", "4c", 0.2266, 0.3319, 0.763], ["Br", "4c", 0.2297, 0.1809, 0.2448], ["Br", "4c", 0.2309, 0.4848, 0.2418]], "relaxed_in": "r²SCAN+U+rVV10 (U = 1 eV on Cr)", "starting_structure": "a calculated one from the Open Quantum Materials Database"}, "ground_state": {"method": "r²SCAN+U+rVV10", "program": "dft", "energy_above_hull_meV_per_atom": 22, "magnetic_order": "ferromagnetic", "kind_of_order_is_decided_in_this_method": false}, "notes_on_the_results": {"notes": ["By Löwdin's projections, Br1's p orbital along the axis of Vzz holds 1.67 electrons, and the two across it 1.85 each on average; Br2's p orbital along the axis of Vzz holds 1.67 electrons, and the two across it 1.85 each on average; Br3's p orbital along the axis of Vzz holds 1.67 electrons, and the two across it 1.85 each on average. These counts move charge from anions to cations, so they compare only between sites with like neighbours, and to about 0.03 electron. In our tests an imbalance of under 0.2 electron followed the gradient poorly.", "The remaining notes are on the crystal's structure and ground state.", "The magnetic order is undecided, since the lowest states are too close to rank with confidence.", "The gap depends on the order: in r²SCAN+U+rVV10 and on the same k-points, another state, with opposed spins and no net moment, has a gap that is 0.20 eV wider."]}, "run_times": {"this_property": ["r²SCAN+U+rVV10 single point with electric field gradients (8 atoms, 192 k-points, spin-polarised): 41 s on 16 vCPUs (Intel Xeon).", "r²SCAN+U+rVV10 single point (8 atoms, 192 k-points, spin-polarised): 63 s on 16 vCPUs (Intel Xeon).", "Together these used 28 vCPU-minutes."]}}